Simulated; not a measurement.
{"formula": "LiFe(SO4)F", "space_group": "P-1", "property": "magnetic ordering temperature, exchange couplings and magnons", "method": {"name": "r²SCAN+U (U = 2.5 eV on Fe) fit to collinear orders' energies, with a classical Monte Carlo", "program": "The DFT code and UppASD 6.0.2", "known_error": "On oxides and fluorides with a U it was mostly too low, and came within a quarter of the measured ordering temperature for 7 of 9 in our first test but only 1 of 11 in a second, where it gave 0.1 to 2 times the measured one, and it was far too high for a ferromagnetic iodide."}, "notes": ["The couplings are from the energies of collinear orders, with the relaxed crystal held. 14 runs were made, in cells of up to 32 atoms. The k-meshes have 30 to 60 points.", "The magnons are from linear spin-wave theory without anisotropy.", "The Curie–Weiss temperature is much rougher than an ordering temperature, and can have the wrong sign where couplings compete.", "A coupling's neighbours are the number of such pairs that an atom of its first site has, on average.", "With the same couplings, quantum spins S would have mean-field and Curie–Weiss temperatures (S + 1)/S times as large as these classical ones.", "With a U the couplings and magnons may still be too strong. Classical spins order too low, which can hide that in the temperature.", "An element's sites are numbered as they come in the structure.", "The remaining notes are on the crystal's structure and ground state.", "In our tests on oxides, the gap in r²SCAN with a U missed measured ones by 0.5 eV on average, and was about as often too wide as too narrow.", "r²SCAN+U can choose the wrong magnetic order, or give one to a crystal that really has none."], "caution": "Some of these results are doubtful; see the notes after them.", "structure": {"cell": {"a": 5.164, "b": 5.507, "c": 7.243, "alpha": 105.97, "beta": 106.98, "gamma": 99.2}, "sites": [["Li", "2i", 0.2816, 0.6418, 0.3021], ["Fe", "1a", 0, 0, 0], ["Fe", "1b", 0, 0, 0.5], ["S", "2i", 0.3202, 0.6411, 0.7486], ["O", "2i", 0.0815, 0.6437, 0.8236], ["O", "2i", 0.2898, 0.7794, 0.597], ["O", "2i", 0.3195, 0.3659, 0.6451], ["O", "2i", 0.4124, 0.2381, 0.0802], ["F", "2i", 0.1205, 0.9054, 0.2528]], "relaxed_in": "r²SCAN+U (U = 2.5 eV on Fe)", "starting_structure": "a calculated one from the Materials Project"}, "values": {"neel_temperature_K": 15, "mean_field_temperature_K": 45, "curie_weiss_temperature_K": -45, "model_keeps_the_order": true, "magnon_bandwidth_meV": 6.2, "fastest_magnon_speed_km_per_s": 3.0, "slowest_magnon_speed_km_per_s": 0.38, "mean_spins_with_what_they_induce_μB": {"Fe1": 4.0, "Fe2": 4.0}, "chief_couplings": [{"pair": "Fe1–Fe2", "distance_Å": 3.62, "neighbours": 2, "spins": "opposed", "J_meV": -5.3}, {"pair": "Fe1–Fe2", "distance_Å": 5.37, "neighbours": 2, "spins": "opposed", "J_meV": -0.05}, {"pair": "Fe2–Fe2", "distance_Å": 5.51, "neighbours": 2, "spins": "opposed", "J_meV": -0.87}]}, "measured": ["The measured magnetic order is antiferromagnetic, in a pattern analogous to G type, at 2 K, by neutron diffraction, on a powder (Melot et al., Chemistry of Materials, 2011).", "The measured Néel temperature is 25 K, by magnetic susceptibility (Melot et al., Chemistry of Materials, 2011).", "A real order can be non-collinear, or repeat over a longer distance than any of the few arrangements that are calculated.", "Measured: Néel temperature 25 K (tavorite)."], "ground_state": {"method": "r²SCAN+U", "program": "dft", "energy_above_hull_meV_per_atom": 9, "magnetic_order": "antiferromagnetic"}, "notes_on_the_results": {"notes": ["They are fitted to E = −Σ J e·e over pairs of unit vectors, so a positive J favours parallel spins. There are 7 couplings, out to 5.7 Å, which take in those of longer bonds. Of the couplings, 4 are too small to tell from none, and taken as none. The fit misses the energies by 0.02 meV per spin, where those energies span 12 meV per spin.", "All of one atom's couplings add up to: Fe1 +10.7, Fe2 +12.5 meV. In such a sum each counts as positive where it favours this order. In the model, parallel spins lie 12 meV per spin above this order, with the structure held.", "In the model this order is stable against every small turn, so no spiral, canting or other order lies lower.", "In one direction its order has next to no stiffness, since its layers or chains are hardly coupled or since couplings cancel, and a lone layer or chain of such spins never quite orders. So the Monte Carlo's figure is only an estimate: the temperature at which the order spreads across the finite sample that was simulated, or across one of its layers. Whether and where the real crystal orders would depend on its anisotropy and on quantum fluctuations, which are left out."]}, "run_times": {"this_property": ["r²SCAN+U single point, 14 runs (spin-polarised): from 8 s (32 atoms, 30 k-points) to 24 s (32 atoms, 36 k-points) on 16 vCPUs (AMD EPYC), summing to 4.2 min.", "UppASD, classical Heisenberg Monte Carlo temperature scan with the model's ground state and spin waves (4 spins and 10 couplings per cell, supercells of some thousands of spins): 14 s on 16 vCPUs (Intel Xeon).", "Together these used 71 vCPU-minutes."]}}